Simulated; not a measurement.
{"formula": "Sc2Zr8O19", "space_group": "P-4m2", "property": "Seebeck coefficient against doping and temperature", "of": {"carriers": "electrons"}, "method": {"name": "Boltzmann equation at a constant relaxation time, on HSE06's bands with spin–orbit coupling, as our own script fitted them to its levels and r²SCAN's", "program": "The DFT code and BoltzTraP2 26.3.1", "known_error": "In our only tests with gaps over 1 eV in r²SCAN, on three oxides and TiCoSb, whose gaps reach 2.2 eV, it fell short of all 14 measured coefficients, typically by a third. Our checks add no k-points between the lines that a note describes, so a value can occasionally be off by several times what they show, above all where many bands cross near an edge, as in a supercell."}, "notes": ["Each mass is that of one parabolic band with as many electrons and the same conductivity or Seebeck coefficient.", "While one sign of carrier conducts, the coefficient depends on how the relaxation time changes with energy, and not on its length. The second set of values has scattering in proportion to the density of states, which in doped crystals missed measurements by more, nearly always falling short, and sometimes had the wrong sign.", "The highest power factor is sought among the dopings of 10¹⁷ to 10²¹ per cm³ that give the coefficient the carriers' own sign, and leave the Fermi level within 0.5 eV of the gap.", "Doping only moves the Fermi level in the static crystal's bands, which is crude at 10²¹ per cm³. Phonon drag and polarons are left out, and whether the crystal can be so doped or so heated isn't calculated.", "The remaining notes are on the crystal's structure and ground state.", "The gap in r²SCAN is typically 20 to 30% too narrow, by our tests."], "caution": "Some of these results are doubtful; see the notes after them.", "values": {"net_doping_per_cm3": [1e+18, 1e+19, 1e+20, 1e+21], "seebeck_coefficient_microvolt_per_K": {"300 K": [-459, -261, -76, null], "600 K": [-519, -321, -126, null], "900 K": [-554, -356, -159, null]}, "seebeck_coefficient_with_scattering_by_density_of_states_microvolt_per_K": {"300 K": [-457, -259, -73, null], "600 K": [-515, -317, -122, null], "900 K": [-548, -349, -152, null]}, "seebeck_coefficient_by_axis_microvolt_per_K": {"a": {"300 K": [-459, -261, -76, null], "600 K": [-519, -321, -126, null], "900 K": [-554, -356, -159, null]}, "c": {"300 K": [null, null, null, null], "600 K": [null, null, null, null], "900 K": [null, null, null, null]}}, "conductivity_over_relaxation_time_1e18_per_ohm_m_s": {"300 K": [0.028, 0.28, 2.7, null], "600 K": [0.027, 0.27, 2.7, null], "900 K": [0.027, 0.27, 2.6, null]}, "conductivity_over_relaxation_time_by_axis_1e18_per_ohm_m_s": {"a": {"300 K": [0.042, 0.42, 4.1, null], "600 K": [0.041, 0.41, 4.0, null], "900 K": [0.04, 0.4, 3.9, null]}, "c": {"300 K": [null, null, null, null], "600 K": [null, null, null, null], "900 K": [null, null, null, null]}}, "fermi_level_above_the_conduction_band_bottom_eV": {"300 K": [-0.09, -0.02, 0.09, null], "600 K": [-0.21, -0.09, 0.08, null], "900 K": [-0.35, -0.16, 0.06, null]}, "conductivity_mass_in_electron_masses": {"300 K": [1.0, 1.0, 1.0, null], "600 K": [1.0, 1.0, 1.1, null], "900 K": [1.1, 1.1, 1.1, null]}, "seebeck_mass_in_electron_masses": {"300 K": [0.77, 0.74, 0.56, null], "600 K": [0.61, 0.6, 0.52, null], "900 K": [0.53, 0.53, 0.48, null]}, "highest_power_factor_over_relaxation_time_1e10_W_per_m_K2_s": {"300 K": 2.3, "600 K": 4.6, "900 K": 6.7}, "doping_at_that_power_factor_per_cm3": {"300 K": 3e+19, "600 K": 6e+19, "900 K": 9e+19}, "seebeck_coefficient_at_that_power_factor_microvolt_per_K": {"300 K": -166, "600 K": -170, "900 K": -169}, "gap_of_these_bands_eV": 4.13}, "structure": {"cell": {"a": 3.597, "c": 25.477}, "sites": [["Sc", "2g", 0, 0.5, 0.4479], ["Zr", "2g", 0, 0.5, 0.05], ["Zr", "2g", 0, 0.5, 0.2519], ["Zr", "2g", 0, 0.5, 0.6458], ["Zr", "2g", 0, 0.5, 0.8495], ["O", "1a", 0, 0, 0], ["O", "1b", 0.5, 0.5, 0], ["O", "1c", 0.5, 0.5, 0.5], ["O", "2e", 0, 0, 0.1048], ["O", "2e", 0, 0, 0.2091], ["O", "2e", 0, 0, 0.313], ["O", "2e", 0, 0, 0.4172], ["O", "2f", 0.5, 0.5, 0.0962], ["O", "2f", 0.5, 0.5, 0.1939], ["O", "2f", 0.5, 0.5, 0.2934], ["O", "2f", 0.5, 0.5, 0.3942]], "relaxed_in": "r²SCAN", "starting_structure": "a calculated one from the Alexandria database"}, "ground_state": {"method": "r²SCAN", "program": "dft", "energy_above_hull_meV_per_atom": 77, "magnetic_order": "none"}, "notes_on_the_results": {"notes": ["The bands are r²SCAN's, corrected by a fit to HSE06's own levels at 36 k-points. Near the edges the fit misses a point that is left out of it by about 1 meV, on average.", "The bands have a gap of 4.13 eV, against a gap of 3.05 eV in r²SCAN with spin–orbit coupling.", "The sums count the calculated bands' states within 1.2 eV of the band edges, with BoltzTraP2's limit on the Fermi function's argument (fd._FD_XMAX) set to 60. For the second set, our script finds the mean squared velocity at each energy in bins of 0.005 meV, on up to eight randomly shifted k-meshes.", "BoltzTraP2 interpolated the bands from 432 k-points that symmetry leaves distinct, and misses further points near the edges by about 3 meV. The crystal's lattice planes lie up to 25.5 Å apart, so each k-point near a band edge was put on a line of 16 across the zone, at right angles to those planes. As a check, the sums were repeated with lines of half as many, and with a Fourier series that is smoother from one line to the next, each time with other random shifts. That changes the given tables of Seebeck coefficients and conductivities by 5% or less, with a coefficient's size taken as at least 86 μV/K and at most 500. Any that it changes by over 5%, or doesn't give, is null, as is an axis's coefficient wherever its conductivity is. So is any mass or power factor that rests on one, or itself changes by over 10%, or whose best doping isn't settled. The values along an axis are null wherever it conducts under 2% as well as the best, since the fit's errors of a few meV can exceed the bands' own dispersion along it.", "A Seebeck coefficient is also null where the Fermi level would lie over 0.5 eV beyond the gap, which wasn't calculated.", "The values without an axis are for grains of all orientations side by side. It can conduct under 5% as well along c as it does at best, so the coefficient there is of little use."]}, "run_times": {"this_property": ["r²SCAN+SOC single point with band energies, 5 runs (29 atoms, 49 k-points): from 18 s (bands at 4 k-points) to 86 s (bands at 62 k-points) on 16 vCPUs (AMD EPYC), summing to 3.5 min.", "Gaussian-process model of a hybrid's correction to the bands, 3 runs: 1 to 2 s each on 4 vCPUs, summing to 5 s.", "HSE06+SOC single point with band energies, 5 runs (29 atoms, 25 k-points, bands at 6 k-points, light settings): 3.1 to 4.0 min each on 16 vCPUs, summing to 18 min.", "r²SCAN+SOC single point with band energies, 6 runs (29 atoms, 49 k-points): from 69 s (bands at 61 k-points) to 7.0 min (bands at 62 k-points) on 16 vCPUs (Intel Xeon), summing to 19 min.", "BoltzTraP2, band interpolation and Boltzmann transport, 3 runs (29 atoms, 40 bands): from 61 s (240 irreducible k-points) to 3.6 min (432 irreducible k-points) on 4 vCPUs (AMD EPYC), summing to 7.0 min.", "Together these used 11 vCPU-hours."]}}